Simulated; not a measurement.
{"formula": "Ti5P3", "space_group": "Pnma", "property": "plasma frequency and Fermi velocity", "method": {"name": "r²SCAN", "program": "The DFT code and BoltzTraP2 26.3.1", "known_error": "In our tests on 28 metals, its plasma frequencies missed the measured ones by 13% in the median and were mostly too high, most of all in the magnets Fe and FeSn, at 1.7 and 2.6 times the measured."}, "notes": ["BoltzTraP2 interpolated the bands from 1400 irreducible k-points. The sums over the Fermi surface are at 300 K, without spin–orbit coupling. The plasma frequency is Drude's, unscreened. All electrons are taken to have one mean free path λ, which isn't calculated. Correlations that make electrons heavier are left out."], "caution": "The crystal's structure or ground state is in some doubt; see the notes after the results.", "values": {"plasma_frequency_eV": 1.86, "rms_fermi_velocity_1e5_m_per_s": 1.88, "resistivity_times_mean_free_path_1e-16_ohm_m2": 28.1, "lowest_plasma_frequency_eV": 1.66, "highest_plasma_frequency_eV": 1.98, "resistivity_times_mean_free_path_along_best_axis_1e-16_ohm_m2": 23.5, "resistivity_times_mean_free_path_along_worst_axis_1e-16_ohm_m2": 35.7}, "structure": {"cell": {"a": 9.77, "b": 7.402, "c": 6.489}, "sites": [["Ti", "4c", -0.0001, 0.25, 0.0301], ["Ti", "4c", 0.2074, 0.25, 0.645], ["Ti", "4c", 0.2764, 0.25, 0.1567], ["Ti", "8d", 0.0729, 0.5451, 0.3059], ["P", "4c", 0.0137, 0.25, 0.4229], ["P", "8d", 0.1738, 0.0091, 0.9287]], "relaxed_in": "r²SCAN", "starting_structure": "a calculated one from the Materials Project"}, "ground_state": {"method": "r²SCAN", "program": "dft", "energy_above_hull_meV_per_atom": 22, "magnetic_order": "none"}, "notes_on_the_results": {"notes": ["The plasma frequency is 1.98 eV along b, 1.93 along c and 1.66 along a, with a root mean square of 1.86. On their own k-mesh, these sums have 0.55 states per eV and atom at the Fermi level.", "The resistivity times λ is 23.5 × 10⁻¹⁶ Ω m² along b, 27.7 along c and 35.7 along a, with a harmonic mean of 28.1.", "The remaining notes are on the crystal's structure and ground state.", "Learned potentials relaxed some other structures of this formula and put them higher, and DFT didn't calculate them, so one may still be lower."]}, "run_times": {"this_property": ["r²SCAN single point with band energies, 10 runs (32 atoms, 96 k-points): from 24 s (bands at 39 k-points) to 2.6 min (bands at 700 k-points) on 16 vCPUs (AMD EPYC), summing to 15 min.", "BoltzTraP2, band interpolation and Boltzmann transport, 5 runs (32 atoms, 15 bands): from 3 s (92 irreducible k-points) to 15 s (1,400 irreducible k-points) on 4 vCPUs (AMD EPYC), summing to 31 s.", "Together these used 3.9 vCPU-hours."]}}